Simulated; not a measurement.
{"material": "amorphous SiO₂/largely crystalline HfO₂ with an oxide layer of 50% Mo and 50% Ti", "family": "dipole layers between amorphous silica and largely crystalline hafnia", "design": {"dopant": "Mo", "codopant": "Ti", "share": 50}, "added_cations_1e14_per_cm2": {"Mo": 3.63, "Ti": 3.63}, "method": "Learned potentials made this structure. NEP89 quenched the two films, and PET-MAD relaxed them, and then, with every mass set to 25 u, melted the middle of the stack at 5000 K, held it at 3200 K for 4.5 ps, cooled it to 1400 K in 9 ps and then to 100 K, and relaxed it. r²SCAN at 500 eV (PAW, Γ point, dipole correction) then relaxed it for up to 12 steps, towards 0.12 eV/Å. Atoms tagged 0 stayed where the potentials put them, and those tagged 2 moved as one body. The undoped stacks' and crystalline oxides' values were calculated beforehand in the DFT code, with the same PAW files. A threshold shift is the vacuum step of a blank, which is the same stack with a layer of HfO₂, less this stack's.", "check_against_measurements": "This method missed its check: for six elements, differences between mean shifts were 0.32 V off, where 0.25 was allowed and predicting no change gives 0.44. That supports a large change's direction, and not its size. The other quantities are unchecked. No measured shift was compared for Mo. Measured with Ti alone, in other stacks: about +0.25 V for 1 nm of its oxide (Maeng et al., Applied Physics Letters 96, 082905, 2010).", "limits": "There is no silicon channel, gate metal or fixed charge, and the layer was put at the interface by hand. The potentials have no explicit long-range electrostatics. PET-MAD's energies favour large dipoles more than r²SCAN's do, so it probably exaggerates differences between layers. The slab's free faces can set its gap. The melt's height is fixed by an assumed volume for each oxide, which the added thickness mostly repeats.", "note": "This is one small glass. Its step scatters from glass to glass by 0.6 to 1.2 V, depending on the layer, so only the mean of many is a prediction. A state's shares are as the DFT code divides it among the atoms, and another division would give other shares.", "zero_of_the_shifts": "The blank only adds HfO₂ to HfO₂, which should shift nothing, yet its vacuum step lies 0.26 ± 0.05 V from that of the stack with no layer, for an unknown cause. So the zero of these shifts is unsure by about that much, and those from the blank were mostly more negative than the measured ones.", "threshold_shift_of_all_cells_V": {"mean": -0.268, "standard_error": 0.067, "cells": 127, "mean_from_the_stack_with_no_layer": -0.002}, "r2SCAN": {"vacuum_step_hafnia_less_silica_eV": -2.151, "slab_gap_eV": 2.551, "highest_filled_state_shares": {"Si": 0.0, "O": 0.94, "Hf": 0.04, "Ti": 0.02, "Mo": 0.0}, "lowest_empty_state_shares": {"Si": 0.0, "O": 0.36, "Hf": 0.05, "Ti": 0.0, "Mo": 0.59}, "threshold_shift_V": -0.154, "largest_force_left_eV_per_angstrom": 0.092, "dopants": {"Mo": {"effective_coordination_number": 4.18, "oxygen_bond_angstrom": 1.814, "share_of_its_oxygens_on_Si": 0.11, "share_of_its_oxygens_on_Hf": 0.61}, "Ti": {"effective_coordination_number": 4.64, "oxygen_bond_angstrom": 1.873, "share_of_its_oxygens_on_Si": 0.37, "share_of_its_oxygens_on_Hf": 0.47}}, "Si_O_Si_bridges": 42, "oxygens_on_one_Si": 12, "O_O_bonds": 0}, "structure_from_the_learned_potentials": {"cell_angstrom": [10.5, 10.5, 30.0], "elements": "Si O Si Si Si O O Si O O Si O O O O O Si O Si O O O O Si O Si Si O O O O Si O O O Si Si Si O O O Si Si Si Si O Si O O O O O O Si O O Si O O O O O O O O O Si O O Si O O Hf Hf O O O O Hf O Hf O O O O O O O Hf O O O O Hf Hf O O O Hf Hf O O Hf Hf O O O Hf O O O O O O O Hf Hf O Hf O O O O O O O O Hf O Hf O Hf Hf O O Hf O Hf O Hf O Hf Hf O Ti O Ti O O O O Ti O O Mo O O O O Mo O O Mo O O O O Mo O O Ti O", "tags": "0001010000011000011101010110001101000011101101101010110000110100111010112122212111221112112122221221222122112211222122111122111212112112212211111111111111111111111111111111", "positions_angstrom": [[4.517, 4.554, 6.237], [3.075, 4.313, 6.93], [4.161, 9.939, 6.254], [9.567, 5.873, 13.776], [8.043, 7.101, 6.32], [4.327, 0.698, 10.269], [4.951, 3.144, 5.58], [3.866, 0.668, 8.735], [1.1, 3.578, 8.597], [8.564, 9.489, 8.685], [5.426, 1.963, 6.597], [10.04, 4.63, 12.849], [8.891, 2.215, 12.578], [9.339, 2.092, 8.325], [1.422, 2.11, 6.49], [8.844, 5.83, 5.723], [1.598, 0.598, 7.07], [7.026, 10.188, 14.061], [4.855, 1.427, 11.619], [6.898, 8.381, 10.35], [9.036, 8.365, 6.382], [5.642, 4.486, 13.472], [6.899, 2.22, 7.163], [9.099, 4.842, 16.291], [2.257, 0.732, 8.549], [6.883, 5.289, 12.834], [8.428, 8.95, 10.206], [7.51, 6.721, 7.817], [4.508, 1.939, 7.951], [8.569, 0.456, 6.428], [9.684, 7.933, 10.584], [0.281, 7.933, 11.808], [5.689, 4.797, 7.344], [3.496, 5.432, 12.254], [2.621, 10.382, 6.035], [6.006, 6.187, 8.116], [9.541, 4.578, 6.439], [8.461, 1.982, 6.944], [6.358, 6.643, 12.179], [5.687, 6.162, 9.685], [0.667, 9.474, 12.138], [9.264, 9.726, 7.218], [4.21, 4.09, 12.799], [3.204, 7.03, 12.256], [1.624, 3.633, 7.044], [4.123, 0.756, 12.913], [0.532, 10.385, 13.447], [5.227, 0.574, 5.782], [0.509, 1.399, 16.617], [0.638, 4.596, 6.179], [1.367, 1.236, 13.309], [5.017, 7.252, 7.395], [9.514, 0.116, 13.953], [5.792, 7.303, 10.843], [9.304, 4.631, 8.072], [4.519, 5.859, 5.246], [5.155, 7.275, 5.769], [0.322, 10.137, 7.263], [10.076, 7.241, 13.095], [8.556, 10.146, 11.287], [6.736, 7.377, 5.385], [3.312, 7.567, 13.826], [4.384, 8.617, 5.347], [4.37, 9.854, 7.893], [1.725, 7.22, 11.585], [9.83, 3.54, 10.517], [9.107, 3.662, 11.94], [8.979, 3.137, 5.922], [3.6, 8.616, 17.019], [10.008, 3.449, 8.957], [4.449, 3.017, 11.591], [7.662, 4.383, 11.738], [3.657, 2.902, 23.234], [1.914, 6.51, 20.555], [8.9, 1.491, 22.749], [3.659, 1.53, 24.708], [1.91, 4.02, 22.932], [0.098, 9.139, 17.443], [0.158, 2.906, 23.229], [8.936, 8.339, 15.421], [5.349, 1.107, 20.655], [3.371, 2.972, 17.383], [5.406, 1.492, 22.748], [3.655, 6.79, 24.679], [1.863, 5.09, 19.038], [0.086, 7.836, 21.099], [7.323, 2.693, 20.932], [1.912, 9.277, 22.92], [5.351, 6.461, 20.618], [2.529, 0.237, 18.62], [7.158, 4.351, 24.753], [9.534, 2.118, 18.977], [3.654, 4.348, 24.754], [0.161, 8.16, 23.2], [5.406, 5.498, 24.318], [8.906, 4.017, 22.937], [8.937, 10.068, 19.221], [3.664, 9.586, 24.738], [8.91, 0.236, 24.326], [9.195, 2.142, 16.965], [5.406, 4.018, 22.942], [0.16, 4.35, 24.747], [7.16, 8.157, 23.204], [3.461, 3.747, 19.233], [0.157, 6.79, 24.672], [5.403, 6.745, 22.726], [3.624, 10.491, 20.866], [8.837, 6.314, 20.716], [5.415, 9.275, 22.923], [1.91, 6.75, 22.722], [5.321, 2.712, 19.426], [3.512, 2.592, 21.048], [7.155, 1.532, 24.71], [0.162, 9.588, 24.738], [0.16, 1.531, 24.699], [9.081, 1.095, 20.626], [3.662, 8.158, 23.202], [7.155, 6.79, 24.681], [6.242, 6.805, 17.14], [3.707, 7.866, 20.961], [8.602, 3.452, 15.595], [8.694, 4.638, 19.474], [8.902, 6.746, 22.723], [7.164, 9.587, 24.743], [7.193, 8.64, 17.418], [7.424, 2.976, 17.998], [0.998, 9.511, 14.81], [1.909, 5.498, 24.311], [7.179, 0.182, 20.865], [7.155, 2.904, 23.235], [0.341, 10.418, 20.646], [7.176, 9.118, 19.439], [8.907, 5.498, 24.313], [5.411, 7.629, 18.928], [6.982, 5.311, 20.959], [5.413, 0.236, 24.327], [1.914, 1.494, 22.747], [0.17, 3.892, 19.409], [8.91, 9.275, 22.921], [1.913, 0.236, 24.324], [7.109, 7.868, 21.053], [1.957, 1.167, 20.639], [3.658, 9.114, 19.187], [4.47, 6.071, 16.322], [2.993, 1.577, 14.045], [0.164, 5.362, 20.852], [2.308, 1.513, 17.248], [10.047, 5.712, 15.303], [5.718, 5.125, 18.782], [7.849, 5.723, 16.87], [1.759, 8.086, 19.243], [10.428, 8.834, 19.483], [7.946, 5.796, 13.932], [4.293, 7.79, 11.281], [6.719, 9.637, 15.739], [3.323, 3.36, 13.94], [6.432, 1.237, 11.858], [3.713, 5.327, 20.649], [10.088, 4.144, 17.418], [9.96, 9.611, 15.881], [5.598, 0.229, 16.313], [5.436, 10.201, 19.132], [3.354, 7.374, 15.748], [0.155, 2.564, 21.148], [1.842, 6.778, 16.11], [3.021, 0.89, 15.689], [8.453, 0.27, 16.374], [6.951, 3.839, 19.438], [8.971, 7.599, 19.199], [5.856, 8.034, 15.457], [7.979, 0.657, 12.641], [1.741, 2.544, 19.149]]}, "structure_after_r2SCAN": {"cell_angstrom": [10.5, 10.5, 30.0], "elements": "Si O Si Si Si O O Si O O Si O O O O O Si O Si O O O O Si O Si Si O O O O Si O O O Si Si Si O O O Si Si Si Si O Si O O O O O O Si O O Si O O O O O O O O O Si O O Si O O Hf Hf O O O O Hf O Hf O O O O O O O Hf O O O O Hf Hf O O O Hf Hf O O Hf Hf O O O Hf O O O O O O O Hf Hf O Hf O O O O O O O O Hf O Hf O Hf Hf O O Hf O Hf O Hf O Hf Hf O Ti O Ti O O O O Ti O O Mo O O O O Mo O O Mo O O O O Mo O O Ti O", "tags": "0001010000011000011101010110001101000011101101101010110000110100111010112122212111221112112122221221222122112211222122111122111212112112212211111111111111111111111111111111", "positions_angstrom": [[4.517, 4.554, 6.237], [3.075, 4.313, 6.93], [4.161, 9.939, 6.254], [9.448, 5.877, 13.804], [8.043, 7.101, 6.32], [4.273, 0.68, 10.282], [4.951, 3.144, 5.58], [3.866, 0.668, 8.735], [1.1, 3.578, 8.597], [8.564, 9.489, 8.685], [5.426, 1.963, 6.597], [9.935, 4.633, 12.887], [8.782, 2.26, 12.527], [9.339, 2.092, 8.325], [1.422, 2.11, 6.49], [8.844, 5.83, 5.723], [1.598, 0.598, 7.07], [6.851, 10.159, 13.938], [4.742, 1.461, 11.618], [6.794, 8.441, 10.302], [9.036, 8.365, 6.382], [5.538, 4.521, 13.365], [6.899, 2.22, 7.163], [8.759, 4.788, 16.243], [2.257, 0.732, 8.549], [6.78, 5.349, 12.759], [8.336, 8.976, 10.197], [7.51, 6.721, 7.817], [4.508, 1.939, 7.951], [8.569, 0.456, 6.428], [9.526, 7.924, 10.656], [0.164, 7.934, 11.832], [5.689, 4.797, 7.344], [3.392, 5.468, 12.151], [2.621, 10.382, 6.035], [6.006, 6.187, 8.116], [9.541, 4.578, 6.439], [8.461, 1.982, 6.944], [6.24, 6.723, 12.153], [5.669, 6.159, 9.681], [0.53, 9.472, 12.186], [9.264, 9.726, 7.218], [4.09, 4.128, 12.726], [3.083, 7.059, 12.119], [1.624, 3.633, 7.044], [4.015, 0.822, 12.933], [0.374, 10.416, 13.47], [5.227, 0.574, 5.782], [0.071, 1.248, 16.542], [0.638, 4.596, 6.179], [1.226, 1.255, 13.28], [5.017, 7.252, 7.395], [9.351, 0.181, 13.953], [5.702, 7.347, 10.788], [9.304, 4.631, 8.072], [4.519, 5.859, 5.246], [5.155, 7.275, 5.769], [0.322, 10.137, 7.263], [10.055, 7.221, 13.159], [8.455, 10.198, 11.251], [6.736, 7.377, 5.385], [3.161, 7.623, 13.678], [4.384, 8.617, 5.347], [4.37, 9.854, 7.893], [1.595, 7.251, 11.484], [9.811, 3.579, 10.516], [9.029, 3.709, 11.908], [8.979, 3.137, 5.922], [3.287, 8.533, 16.91], [10.008, 3.449, 8.957], [4.312, 3.038, 11.533], [7.605, 4.469, 11.674], [3.193, 2.709, 23.167], [1.464, 6.362, 20.493], [8.437, 1.298, 22.681], [3.196, 1.336, 24.641], [1.446, 3.827, 22.864], [-0.233, 9.103, 17.453], [-0.305, 2.712, 23.162], [8.683, 8.405, 15.36], [4.902, 0.93, 20.59], [2.912, 2.917, 17.327], [4.942, 1.298, 22.681], [3.191, 6.596, 24.612], [1.413, 4.941, 19.007], [-0.363, 7.672, 21.028], [6.85, 2.504, 20.862], [1.448, 9.083, 22.853], [4.9, 6.305, 20.535], [2.146, 0.125, 18.515], [6.694, 4.157, 24.685], [9.069, 1.967, 18.899], [3.19, 4.154, 24.687], [-0.303, 7.966, 23.133], [4.942, 5.305, 24.25], [8.442, 3.824, 22.87], [8.485, 9.908, 19.177], [3.2, 9.392, 24.671], [8.447, 0.042, 24.258], [8.761, 2.092, 16.886], [4.942, 3.824, 22.875], [-0.304, 4.157, 24.68], [6.697, 7.963, 23.137], [3.029, 3.612, 19.202], [-0.307, 6.596, 24.605], [4.939, 6.552, 22.659], [3.163, 10.313, 20.783], [8.382, 6.151, 20.645], [4.951, 9.081, 22.856], [1.446, 6.556, 22.654], [4.879, 2.522, 19.359], [3.067, 2.414, 20.991], [6.691, 1.338, 24.642], [-0.302, 9.394, 24.671], [-0.304, 1.338, 24.632], [8.619, 0.942, 20.549], [3.198, 7.964, 23.134], [6.691, 6.597, 24.613], [5.919, 6.792, 16.986], [3.284, 7.701, 20.875], [8.265, 3.424, 15.496], [8.242, 4.464, 19.445], [8.438, 6.553, 22.655], [6.7, 9.393, 24.676], [6.813, 8.604, 17.331], [6.976, 2.911, 17.884], [0.781, 9.527, 14.836], [1.445, 5.305, 24.243], [6.723, -0.004, 20.81], [6.691, 2.71, 23.168], [-0.093, 10.262, 20.55], [6.723, 8.965, 19.377], [8.444, 5.304, 24.246], [5.045, 7.46, 18.82], [6.513, 5.124, 20.886], [4.949, 0.042, 24.26], [1.45, 1.3, 22.679], [-0.279, 3.737, 19.378], [8.446, 9.082, 22.854], [1.449, 0.042, 24.257], [6.652, 7.685, 20.986], [1.515, 1.0, 20.564], [3.22, 8.97, 19.077], [4.186, 6.024, 16.145], [2.837, 1.642, 14.023], [-0.289, 5.206, 20.813], [1.896, 1.43, 17.177], [9.795, 5.666, 15.36], [5.2, 4.918, 18.752], [7.503, 5.666, 16.809], [1.34, 7.939, 19.185], [9.975, 8.69, 19.409], [7.821, 5.853, 13.877], [4.18, 7.816, 11.159], [6.472, 9.596, 15.59], [3.198, 3.426, 13.884], [6.323, 1.311, 11.838], [3.26, 5.167, 20.623], [9.684, 4.033, 17.391], [9.721, 9.653, 15.877], [5.313, 0.179, 16.109], [4.992, 10.048, 19.058], [3.101, 7.346, 15.57], [-0.306, 2.386, 21.084], [1.586, 6.711, 15.818], [2.706, 0.889, 15.645], [8.1, 0.222, 16.308], [6.472, 3.69, 19.371], [8.526, 7.44, 19.124], [5.618, 7.979, 15.298], [7.86, 0.706, 12.597], [1.298, 2.392, 19.089]]}, "run_times": ["melt and quench of 2 cells with the learned potential PET-MAD, 64 runs (172 atoms): 2,129 to 6,232 s each on 4 vCPUs (AMD EPYC, Intel Xeon).", "r²SCAN relaxation, 128 runs (172 atoms): 163 to 1,168 s each on 16 vCPUs (AMD EPYC, Intel Xeon).", "HSE06 single point, 4 runs (172 atoms): 788 to 1,011 s each on 16 vCPUs (AMD EPYC)."]}